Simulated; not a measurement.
{"formula": "Sc3AlC3", "space_group": "Pnma", "property": "electric field gradients and quadrupole couplings", "method": {"name": "r²SCAN", "program": "dft", "known_error": "In our tests on 74 crystals, 83 quadrupole couplings of various elements lay typically 10% from the measured ones, and within 25% four times in five, though small ones can be far off."}, "notes": ["The gradients are for atoms at rest. Vzz is the tensor's principal value of largest size. A coupling is the size of eQVzz/h, for the isotope's tabulated quadrupole moment Q (Stone, IAEA, INDC(NDS)-0833, 2021). A site's number counts its element's sites in the structure's order.", "The remaining notes are on the crystal's structure and ground state.", "In an intermetallic compound, boride, carbide or silicide of a transition metal, the gap in r²SCAN can be too wide as well as too narrow."], "structure": {"cell": {"a": 9.892, "b": 3.295, "c": 10.97}, "sites": [["Sc", "4c", 0.0839, 0.25, 0.0899], ["Sc", "4c", 0.2802, 0.25, 0.3022], ["Sc", "4c", 0.3645, 0.25, 0.0194], ["Al", "4c", 0.0186, 0.25, 0.7034], ["C", "4c", 0.0628, 0.25, 0.3721], ["C", "4c", 0.0769, 0.25, 0.8822], ["C", "4c", 0.2307, 0.25, 0.6389]], "relaxed_in": "r²SCAN", "starting_structure": "a calculated one from the Alexandria database"}, "values": {"sites": {"Sc1": {"Vzz_1e21_V_per_m2": 3.73, "asymmetry": 0.17, "isotope": "45Sc", "quadrupole_coupling_size_MHz": 19.8, "highest_NQR_line_MHz": 4.24}, "Sc2": {"Vzz_1e21_V_per_m2": 3.03, "asymmetry": 0.01, "isotope": "45Sc", "quadrupole_coupling_size_MHz": 16.1, "highest_NQR_line_MHz": 3.46}, "Sc3": {"Vzz_1e21_V_per_m2": 5.31, "asymmetry": 0.01, "isotope": "45Sc", "quadrupole_coupling_size_MHz": 28.2, "highest_NQR_line_MHz": 6.05}, "Al": {"Vzz_1e21_V_per_m2": 2.63, "asymmetry": 0.2, "Vzz_axis": "towards a neighbouring C", "isotope": "27Al", "quadrupole_coupling_size_MHz": 9.34, "highest_NQR_line_MHz": 2.78}, "C1": {"Vzz_1e21_V_per_m2": 1.1, "asymmetry": 0.79}, "C2": {"Vzz_1e21_V_per_m2": 1.48, "asymmetry": 0.4}, "C3": {"Vzz_1e21_V_per_m2": 1.36, "asymmetry": 0.55}}}, "ground_state": {"method": "r²SCAN", "program": "dft", "energy_above_hull_meV_per_atom": 22, "magnetic_order": "none"}, "notes_on_the_results": {"notes": ["By Löwdin's projections, Al's p orbital along the axis of Vzz holds 0.60 electrons, and the two across it 0.62 each on average. These counts move charge from anions to cations, so they compare only between sites with like neighbours, and to about 0.03 electron. In our tests an imbalance of under 0.2 electron followed the gradient poorly."]}, "run_times": {"this_property": ["r²SCAN single point with electric field gradients (28 atoms, 108 k-points): 18 s on 16 vCPUs (Intel Xeon).", "r²SCAN single point (28 atoms, 108 k-points): 16 s on 16 vCPUs (Intel Xeon).", "Together these used 9.1 vCPU-minutes."]}}